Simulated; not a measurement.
{"formula": "CrVAsO6", "space_group": "P4_2nm", "property": "magnetic ordering temperature, exchange couplings and magnons", "method": {"name": "r²SCAN+U (U = 1 eV on Cr and 1 eV on V) fit to collinear orders' energies, with a classical Monte Carlo", "program": "The DFT code and UppASD 6.0.2", "known_error": "On oxides and fluorides with a U it was mostly too low, and came within a quarter of the measured ordering temperature for 7 of 9 in our first test but only 1 of 11 in a second, where it gave 0.1 to 2 times the measured one, and it was far too high for a ferromagnetic iodide."}, "notes": ["The couplings are from the energies of collinear orders, with the relaxed crystal held. 12 runs were made, in cells of up to 36 atoms. The k-meshes have 32 to 75 points.", "The magnons are from linear spin-wave theory without anisotropy.", "The Curie–Weiss temperature is much rougher than an ordering temperature, and can have the wrong sign where couplings compete.", "A coupling's neighbours are the number of such pairs that an atom of its first site has, on average.", "With a U the couplings and magnons may still be too strong. Classical spins order too low, which can hide that in the temperature.", "The remaining notes are on the crystal's structure and ground state.", "In our tests on oxides, the gap in r²SCAN with a U missed measured ones by 0.5 eV on average, and was about as often too wide as too narrow.", "r²SCAN+U can choose the wrong magnetic order, or give one to a crystal that really has none."], "structure": {"cell": {"a": 4.441, "c": 8.74}, "sites": [["Cr", "2a", 0, 0, 0], ["V", "2a", 0, 0, 0.3309], ["As", "2a", 0, 0, 0.6642], ["O", "4c", 0.1883, 0.1883, 0.503], ["O", "4c", 0.1944, 0.1944, 0.8217], ["O", "4c", 0.2077, 0.2077, 0.1662]], "relaxed_in": "r²SCAN+U (U = 1 eV on Cr and 1 eV on V)", "starting_structure": "a calculated one from the Alexandria database"}, "values": {"neel_temperature_K": 91, "mean_field_temperature_K": 179, "curie_weiss_temperature_K": -34, "model_keeps_the_order": true, "magnon_bandwidth_meV": 91, "fastest_magnon_speed_km_per_s": 11, "slowest_magnon_speed_km_per_s": 6.6, "mean_spins_with_what_they_induce_μB": {"Cr": 3.0, "V": 1.0}, "chief_couplings": [{"pair": "Cr–V", "distance_Å": 2.89, "neighbours": 1, "spins": "opposed", "J_meV": -27.2}, {"pair": "Cr–V", "distance_Å": 3.47, "neighbours": 2, "spins": "parallel", "J_meV": 5.7}, {"pair": "Cr–V", "distance_Å": 3.47, "neighbours": 2, "spins": "parallel", "J_meV": 3.8}, {"pair": "Cr–V", "distance_Å": 5.3, "neighbours": 4, "spins": "opposed", "J_meV": 0.3}, {"pair": "Cr–Cr", "distance_Å": 4.44, "neighbours": 4, "spins": "parallel", "J_meV": -0.36}, {"pair": "Cr–Cr", "distance_Å": 5.38, "neighbours": 4, "spins": "opposed", "J_meV": -0.9}]}, "ground_state": {"method": "r²SCAN+U", "program": "dft", "energy_above_hull_meV_per_atom": 0, "magnetic_order": "antiferromagnetic"}, "notes_on_the_results": {"notes": ["They are fitted to E = −Σ J e·e over pairs of unit vectors, so a positive J favours parallel spins. There are 7 couplings, out to 5.4 Å, which take in those of longer bonds. Of the couplings, 1 is too small to tell from none, and taken as none. The fit misses the energies by 0.15 meV per spin, where those energies span 45 meV per spin.", "All of one atom's couplings add up to: Cr +47.4, V +45.1 meV. In such a sum each counts as positive where it favours this order. In the model, parallel spins lie 28 meV per spin above this order, with the structure held.", "In the model this order is stable against every small turn, so no spiral, canting or other order lies lower.", "With the same couplings, quantum spins that all had one S would have mean-field and Curie–Weiss temperatures (S + 1)/S times as large as these classical ones. But the model's moments differ in size, and if the real spins do too, no such factor holds."]}, "run_times": {"this_property": ["r²SCAN+U single point, 12 runs (spin-polarised): from 25 s (18 atoms, 75 k-points) to 77 s (36 atoms, 32 k-points) on 4 vCPUs (AMD EPYC), summing to 8.0 min.", "UppASD, classical Heisenberg Monte Carlo temperature scan with the model's ground state and spin waves (4 spins and 26 couplings per cell, supercells of some thousands of spins): 15 s on 16 vCPUs (Intel Xeon).", "Together these used 36 vCPU-minutes."]}}